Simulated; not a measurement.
{"formula": "MgSiO3", "space_group": "C2/c", "property": "dielectric response", "method": {"name": "r²SCAN perturbation theory, at 0 K", "program": "dft", "known_error": "In our tests against measurements, in r²SCAN, electronic permittivities of main-group and closed-shell compounds were typically 4% too high (65 crystals), and static ones under 20 were 4% off (85, mostly measured at room temperature)."}, "notes": ["The indices and the reflectance, at normal incidence, hold well below the gap and above the vibrations, and the polarisability is by Clausius and Mossotti's relation. A single permittivity is a mean over directions, and the single index and the reflectance follow from the mean electronic permittivity. The principal indices are listed lowest first, and the birefringence is their spread.", "Tensors have x along a and y in the plane of a and b, and a Born tensor is that of the atom at its site's listed position, with a row for each direction of the field. An element's sites are numbered in the structure's order.", "The listed frequencies are harmonic, at Γ and transverse, with each degenerate set given once. Stability away from Γ wasn't calculated.", "The remaining notes are on the crystal's structure and ground state.", "A real form can lie above another if it is made at high pressure or temperature. DFT can also misrank two forms, as r²SCAN puts rutile above anatase, and hcp Co above bcc.", "The gap in r²SCAN is typically 20 to 30% too narrow, by our tests."], "structure": {"cell": {"a": 9.39, "b": 8.818, "c": 4.994, "beta": 102.46}, "sites": [["Mg", "4e", 0, 0.0958, 0.25], ["Mg", "4e", 0, 0.7286, 0.25], ["Si", "8f", 0.2017, 0.4095, 0.2853], ["O", "8f", 0.1211, 0.2655, 0.1322], ["O", "8f", 0.1217, 0.0916, 0.6408], ["O", "8f", 0.1469, 0.4419, 0.5784]], "relaxed_in": "r²SCAN", "starting_structure": "a calculated one from the Materials Project"}, "values": {"static_permittivity": 7.3, "electronic_permittivity": 2.78, "ionic_permittivity": 4.52, "refractive_index": 1.67, "principal_refractive_indices": [1.662, 1.665, 1.678], "birefringence": 0.016, "reflectance_below_the_gap": 0.063, "electronic_polarisability_Å3_per_formula_unit": 4.49, "static_permittivity_tensor": [[7.97, 0, -0.8], [0, 7.48, 0], [-0.8, 0, 6.46]], "electronic_permittivity_tensor": [[2.76, 0, 0], [0, 2.77, 0], [0, 0, 2.82]], "born_charges_e": [{"site": "Mg1", "mean": 2.14, "tensor": [[2.2, 0, 0.09], [0, 2.22, 0], [0.09, 0, 2.0]]}, {"site": "Mg2", "mean": 2.19, "tensor": [[2.26, 0, -0.02], [0, 2.12, 0], [0, 0, 2.17]]}, {"site": "Si", "mean": 3.13, "tensor": [[2.99, 0.16, 0], [-0.07, 3.01, 0.09], [0, -0.11, 3.39]]}, {"site": "O1", "mean": -1.71, "tensor": [[-1.57, -0.31, -0.16], [-0.28, -1.88, -0.24], [-0.16, -0.15, -1.68]]}, {"site": "O2", "mean": -1.78, "tensor": [[-2.19, -0.02, -0.18], [0.09, -1.57, 0.03], [-0.17, 0.04, -1.59]]}, {"site": "O3", "mean": -1.8, "tensor": [[-1.47, -0.04, 0.3], [-0.05, -1.73, -0.5], [0.29, -0.55, -2.2]]}], "infrared_active_frequencies_cm-1": [215, 234, 244, 278, 286, 314, 329, 344, 356, 363, 379, 426, 442, 460, 467, 495, 505, 554, 572, 661, 725, 843, 890, 904, 930, 1050, 1072], "permittivity_that_each_adds": [0.45, 0.03, 0.52, 0.22, 0.08, 0.68, 0.02, 0.21, 0.12, 0.04, 0.0, 0.05, 0.03, 0.38, 0.4, 0.37, 0.0, 0.09, 0.01, 0.09, 0.04, 0.22, 0.08, 0.04, 0.18, 0.08, 0.07], "other_optical_frequencies_cm-1": [168, 171, 205, 219, 223, 236, 250, 306, 320, 328, 353, 367, 379, 388, 398, 450, 459, 491, 529, 535, 540, 594, 677, 756, 842, 884, 920, 1001, 1032, 1041], "highest_polar_longitudinal_frequency_cm-1": 1139}, "measured": ["Measured on MgSiO3 (Pbca): electronic permittivity 2.69 (along b, 60 K, polarised infrared reflectance).", "Measured on MgSiO3 (Pbca): electronic permittivity 2.76 (along a, 60 K, polarised infrared reflectance).", "Measured on MgSiO3 (R-3): highest zone-centre phonon 802 cm⁻¹ (powder, 293 K, Raman spectroscopy).", "Measured on MgSiO3 (phase not stated): refractive index 1.65 (at 589 nm).", "Measured on MgSiO3 (clinoenstatite): refractive index 1.654 (at 589 nm, single listed index).", "Measured on MgSiO3 (clinoenstatite): refractive index 1.66 (at 589 nm, single listed index).", "Measured on MgSiO3 (enstatite, Pbca): size of the birefringence 0.01 (at 589 nm).", "Measured on MgSiO3 (enstatite, Pbca): static permittivity 8 (typical rounded value, at MHz to GHz).", "Measured on MgSiO3 (phase not stated): static permittivity 6 (ceramic, at 1 MHz)."], "ground_state": {"method": "r²SCAN", "program": "dft", "energy_above_hull_meV_per_atom": 9, "magnetic_order": "none"}, "notes_on_the_results": {"notes": ["Of the 4.52 that the ions add to the mean permittivity, 0.68 comes from the vibration at 314 cm⁻¹ (kinetic energy 61% O, 24% Mg and 15% Si), 0.52 from that at 244 cm⁻¹ (54% O and 38% Mg) and 0.45 from that at 215 cm⁻¹ (69% Mg and 26% O). The polar vibrations' mean frequency, weighted by what each adds and taken over inverse squares, is 336 cm⁻¹.", "The lowest optical vibration's kinetic energy is 56% O and 44% Si, and the highest one's 58% O and 41% Si.", "The structure's symmetry forbids piezoelectricity.", "The remaining notes are on the crystal's structure and ground state.", "The crystal lies 9 meV per atom above another structure of this formula, a measured one (COD 1548551) in space group P2_1/c."]}, "run_times": {"this_property": ["r²SCAN DFPT Γ-point phonons, permittivity and Born charges with their ground state (20 atoms, 48 k-points): 2.2 min on 16 vCPUs (AMD EPYC)."]}}